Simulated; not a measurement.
{"formula": "CaMnP2", "space_group": "Pnma", "property": "relaxed structure and formation energy", "method": {"name": "r²SCAN", "program": "dft", "known_error": "On magnetic metals in our tests, it missed measured formation enthalpies by 0.08 eV per atom and volumes by 2% on average. Its competing phases and elements may have used any of our builds. Put on one zero, their energies agreed within 0.13 meV per atom in nine of ten, but about one magnetic run in fifty ended in another state."}, "notes": ["A learned potential took the relaxation's first steps, and DFT finished it. No distortion of lower symmetry was looked for, except any that an order of spins or orbitals brings, so the crystal may be unstable against one.", "The hull is built from a list of measured and predicted phases of these elements, in the same method. Most of those were relaxed by a learned potential and then loosely by DFT, which in a few left the potential's cell as it was.", "In our tests the cohesive energies of 22 transition metals missed by 0.4 eV per atom on average, and a compound carries its elements' errors in proportion.", "A label such as P1 counts that element's sites, in the structure's order.", "r²SCAN can give a metal moments that are too large, or that the real one lacks, and can choose the wrong order."], "caution": "Some of these results are doubtful; see the notes after them.", "structure": {"cell": {"a": 20.611, "b": 3.768, "c": 3.933}, "sites": [["Ca", "4c", 0.1087, 0.25, 0.1943], ["Mn", "4c", 0.2519, 0.25, 0.6965], ["P", "4c", 0.0035, 0.25, 0.678], ["P", "4c", 0.3205, 0.25, 0.1964]], "relaxed_in": "r²SCAN", "before_relaxation": {"source": "a calculated one from the Alexandria database", "space_group": "Pnma", "cell": {"a": 20.506, "b": 3.618, "c": 3.8}, "sites": [["Ca", "4c", 0.113, 0.25, 0.2024], ["Mn", "4c", 0.2518, 0.25, 0.7029], ["P", "4c", 0.0034, 0.25, 0.6871], ["P", "4c", 0.3158, 0.25, 0.2028]]}}, "values": {"formation_energy_eV_per_atom": -0.926, "energy_above_hull_meV_per_atom": 52, "cohesive_energy_eV_per_atom": 3.95, "band_gap_eV": 0.0, "states_at_fermi_level_per_eV_per_atom": 0.05, "unenhanced_sommerfeld_coefficient_mJ_per_K2_per_mol_of_atoms": 0.11, "density_g_per_cm3": 3.41, "volume_Å3_per_atom": 19.09, "magnetic_order": "antiferromagnetic", "kind_of_order_is_decided_in_this_method": true, "net_moment_μB_per_formula_unit": 0.0, "dimensions_of_bonding": 3, "is_polar": false, "nearest_neighbours_Å": {"P–P": 2.35, "Mn–P": 2.4, "Ca–P": 2.88}, "neighbours": {"Ca": "8 P at 2.88 to 3.09 Å", "Mn": "4 P (2 at 2.40 and 2 at 2.42 Å) and 4 Mn at 2.72 Å [MnP₄ tetrahedron, angles 103 to 111°]", "P1": "2 P at 2.35 Å (106° apart) and 4 Ca (1 at 2.88, 1 at 2.97 and 2 at 3.02 Å)", "P2": "4 Mn (2 at 2.40 and 2 at 2.42 Å) and 4 Ca (2 at 3.08 and 2 at 3.09 Å)"}, "shortest_distances_of_other_pairs_Å": {"Ca–Mn": 3.44, "Ca–Ca": 3.77}, "lowest_mixture_of_other_formulas": [{"formula": "CaMn2P2", "space_group": "P-3m1", "share_of_atoms": 0.592, "formation_energy_eV_per_atom": -0.989, "structure_is_from": "the Materials Project"}, {"formula": "Ca5P8", "space_group": "C2/m", "share_of_atoms": 0.342, "formation_energy_eV_per_atom": -1.081, "structure_is_from": "the Materials Project"}, {"formula": "MnP4", "space_group": "P-1", "share_of_atoms": 0.066, "formation_energy_eV_per_atom": -0.347, "structure_is_from": "the Materials Project"}], "energy_above_that_mixture_meV_per_atom": 52}, "notes_on_the_results": {"notes": ["The states at the Fermi level are averaged over about 0.1 eV. Its bands overlap so little that this average may be what gives it most of them, so they and the Sommerfeld coefficient are only rough.", "Through its 8 P, Ca shares faces with 4 Ca, edges with 4 Ca and 4 Mn, and corners with 4 Ca and 8 Mn. Through its 4 P, Mn shares edges with 4 Ca and 4 Mn, and corners with 8 Ca and 4 Mn (Mn–P–Mn 103 to 109°).", "The formation energy is relative to fcc Ca, antiferromagnetic δ-Mn (lower in r²SCAN than its usual form) and black P (measured enthalpies usually start from red P or else from white P, which lies higher).", "Another structure of this formula, one from our own calculations in space group Amm2, lies 24 meV per atom below the crystal. That structure has a formation energy of −0.950 eV per atom and 19.4 Å³ per atom, and is listed with 16 atoms in its primitive cell. On its own mesh of k-points, that structure's gap is 0.2 eV in r²SCAN (a full calculation may find another magnetic order, and a gap that differs by about 1 eV).", "It has no gap, as the valence and conduction bands overlap, by at least 0.13 eV.", "Its bands, in r²SCAN, touch or overlap only slightly, and that functional can close a real gap."]}, "run_times": {"relaxation_and_ground_state": ["The learned potential PET-OMat, first guess at the structure, which DFT may not use (16 atoms): 11 s on 4 vCPUs (AMD EPYC).", "r²SCAN single point, 3 runs (16 atoms): from 24 s (30 k-points, spin-polarised) to 35 s (36 k-points, spin-polarised) on 4 vCPUs (Intel Xeon), summing to 87 s.", "r²SCAN single point, 40 runs (spin-polarised): from 9 s (16 atoms, 112 k-points, light settings) to 1.8 min (32 atoms, 154 k-points) on 16 vCPUs, summing to 19 min.", "r²SCAN relaxation, 4 runs (spin-polarised): from 38 s (16 atoms, 144 k-points, 7 steps) to 98 s (32 atoms, 90 k-points, 7 steps) on 16 vCPUs (Intel Xeon), summing to 4.9 min.", "r²SCAN single point with band energies, 3 runs (16 atoms, 308 k-points, spin-polarised): from 21 s (bands at 17 k-points) to 1.9 min (bands at 169 k-points) on 16 vCPUs, summing to 2.6 min.", "Together these used 7.1 vCPU-hours."]}}